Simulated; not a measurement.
{"formula": "TlFeMo2O8", "space_group": "Pnma", "property": "band gap", "method": {"name": "HSE06, without phonons or spin–orbit coupling, but for the values that name the coupling", "program": "dft", "known_error": "In our tests on 44 magnetic insulators of 3d metals, HSE06 missed the measured gap, mostly an edge of absorption, by 0.7 eV on average, and was usually too wide."}, "notes": ["HSE06's band edges were sought on its k-mesh, at points where the ground state's bands lie at or near their edges, and where its own levels pointed to a narrower gap. So a place that symmetry doesn't fix is usually taken from those bands, and is only rough.", "Excitations within a partly filled d shell can absorb light far below this gap.", "That is with the moments along c, and is only an estimate, since a magnet's band edges may be other states in the two methods.", "Coordinates of k are in the reciprocal axes of the conventional cell.", "The remaining notes are on the crystal's structure and ground state.", "r²SCAN+U can choose the wrong magnetic order, or give one to a crystal that really has none."], "structure": {"cell": {"a": 14.893, "b": 5.7, "c": 8.906}, "sites": [["Tl", "4c", 0.1189, 0.25, 0.0706], ["Fe", "4c", 0.3788, 0.25, 0.1827], ["Mo", "4c", 0.2203, 0.25, 0.4937], ["Mo", "4c", 0.471, 0.25, 0.7949], ["O", "4c", 0.1319, 0.25, 0.3691], ["O", "4c", 0.3198, 0.25, 0.3827], ["O", "4c", 0.3755, 0.25, 0.6838], ["O", "4c", 0.442, 0.25, 0.9868], ["O", "8d", 0.0363, 0.5011, 0.7551], ["O", "8d", 0.2094, 0.5103, 0.6045]], "relaxed_in": "r²SCAN+U (U = 2.5 eV on Fe and 2.7 eV on Mo)", "starting_structure": "a calculated one from the Materials Project"}, "values": {"band_gap_eV": 3.7, "gap_type": "direct", "valence_top_at": "near k = (0, 0.3, 0)", "conduction_bottom_at": "near k = (0, 0.3, 0)", "least_direct_gap_eV": 3.7, "band_gap_with_spin_orbit_eV": 3.68, "sizes_of_the_largest_moments_within_atomic_spheres_μB": {"Fe": 4.07}}, "ground_state": {"method": "r²SCAN+U", "program": "dft", "energy_above_hull_meV_per_atom": 0, "band_gap_eV": 2.87, "band_gap_with_spin_orbit_eV": 2.85, "magnetic_order": "antiferromagnetic"}, "notes_on_the_results": {"notes": ["The valence bands are as high at the zone-boundary point k = (0, 0.5, 0), to within 0.01 eV.", "The gap with spin–orbit coupling is HSE06's, less the 0.02 eV that the coupling takes from the gap in r²SCAN+U on this structure."]}, "run_times": {"this_property": ["HSE06 single point with band energies (48 atoms, 8 k-points, bands at 7 k-points, spin-polarised): 1.8 min on 32 vCPUs (AMD EPYC)."]}}